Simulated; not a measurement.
{"formula": "Pu2PoO6", "space_group": "P-3m1", "property": "magnetic ground state among collinear orders", "method": {"name": "r²SCAN", "program": "dft", "known_error": "On compounds of Ce, Yb and the actinides in our tests, it told rightly whether a magnet has a net moment or is an antiferromagnet in 29 of 41, and gave moments to 30 of 43 that have no magnetic order."}, "notes": ["The moments are spins alone, and a site's is that within a sphere whose radius is about 0.4 of its atom's shortest bond.", "The values with spin–orbit coupling rest on a further run, with no atom moved and the spins started along c. All the others leave it out. A small change in an actinide's spin doesn't show that the coupling matters little.", "Nearly all the compounds of Po from which the hull is built are copies of like elements' compounds, so a missing competing phase is likelier than usual.", "A partly filled 5f shell has several states in r²SCAN, and a calculation can end in one that is up to 0.1 eV per atom above the lowest, with another gap and another ranking of the magnetic orders.", "The moments on plutonium are the spins alone, without the orbital moment, which opposes the spin and is usually as large or larger. The real moments on plutonium, and their order, may be quite different, or they may vanish.", "r²SCAN puts the filled 5f levels of plutonium too high and the empty ones too low, so the real gap may be much wider than r²SCAN's, as it was by 1.5 to 2 eV in our tests of three dioxides.", "With spin–orbit coupling a gap in r²SCAN is usually too narrow, so it needn't be nearer the real one than the gap without."], "caution": "Some of these results are doubtful; see the notes after them.", "structure": {"cell": {"a": 3.833, "c": 9.371}, "sites": [["Pu", "2d", "1/3", "2/3", 0.3343], ["Po", "1a", 0, 0, 0], ["O", "2c", 0, 0, 0.2508], ["O", "2d", "1/3", "2/3", 0.0843], ["O", "2d", "1/3", "2/3", 0.5819]], "relaxed_in": "r²SCAN", "starting_structure": "a guess, made by putting other elements into another crystal's structure, with its cell estimated from like compounds, by learned potentials and a fit to DFT's volumes"}, "values": {"magnetic_order": "antiferromagnetic", "kind_of_order_is_decided_in_this_method": true, "net_moment_μB_per_formula_unit": 0.0, "site_moments_μB": {"Pu": [3.62, -3.62]}, "with_spin_orbit": {"sizes_of_spin_moments_μB": {"Pu": 3.46}}, "without_it_on_the_same_k_points": {"sizes_of_spin_moments_μB": {"Pu": 3.62}}}, "ground_state": {"method": "r²SCAN", "program": "dft", "energy_above_hull_meV_per_atom": 23}, "notes_on_the_results": {"notes": ["By their coarse meshes of k-points, the list's energies can be several meV off.", "Spins are opposed in 1/3 of the Pu–Pu pairs at 3.81 Å and in 2/3 at 3.83 Å. The spins form (100) layers 1.1 to 2.2 Å apart, two up and two down.", "This is the lowest state found from 15 collinear starts. The list's distances and energies, per Pu, are from rougher runs with fewer k-points, on the structure relaxed from parallel spins. With the two compared states relaxed and with the full k-points, this state lies 11.1 meV per Pu below parallel spins. The list leaves out further states, from +28 up.", "In its magnetic order, a distortion strains the crystal by up to 0.5% and shifts atoms by up to 0.03 Å, which is averaged out in the structure that is given. Before that averaging, Pu has 8 O at 2.32 to 2.39 Å."]}}